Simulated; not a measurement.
{"what": "the B 1s, O 1s and Si 2p XPS lines at a defect", "defect": "a dangling bond on Si, backed by two Si and one O", "passivant": "B in place of the Si", "place": "0.4 Å into the Si from interface 4, the lower (001) face of Si under SiO₂", "stack": "La-doped HfO₂/SiO₂ on Si(001)", "series": ["XPS lines: one dangling bond's passivants (at H117, a dangling bond on Si, backed by two Si and one O) in a stack of La-doped HfO₂/SiO₂ on Si(001), by the passivant"], "model": "The clean cell has 287 atoms and is 10.9 × 10.9 Å in the plane. It repeats 16 Å of Si, 6 Å of amorphous SiO₂, 11 Å of amorphous HfO₂ and 6 Å of amorphous SiO₂, with no vacuum. The cell is a periodic stack of 16 Å of Si(001), at its own r²SCAN lattice in the plane, and 11 Å of amorphous HfO₂, of about 9.0 g/cm³, with 6 Å of amorphous SiO₂ between them on each side. Two La atoms (1.7×10¹⁴ cm⁻²) lie at each interface of the SiO₂ with the HfO₂, as a dipole layer. The channel's two faces have 24 Si–O and 4 Si–H bonds, and 2 Si–Si between their own atoms. The film has just enough oxygen to close every shell. The learned potentials NEP89 and PET-MAD melted the film and cooled it over about 160 ps, with restraints that kept the faces' chosen bonds, the layers and a small dipole, and kept it from crystallising. It was chosen from several such quenches for a clean gap and a weak field in the channel, in r²SCAN. r²SCAN made and undid 24 defects in it, to let it settle, and relaxed its atoms and its period. A real interface has many local structures, and this is only one model.", "method": "XPS binding energies by ΔSCF in VASP 6.6.1, with plane waves to 420 eV and PAW potentials, in the screened hybrid HSE06, the meta-GGA r²SCAN and the GGA PBEsol, each self-consistent. A binding energy is the total energy with one core electron taken from one atom, less the ground state's, with the atoms held. The valence electrons relax about the hole. The hole is spherical and has no spin, and the other core electrons are frozen, so there are no multiplets, spin–orbit splittings, satellites or widths. The structures were relaxed beforehand in our DFT code's HSE06. The runs have the one k-point (¼, ¼, ¼). The electron leaves the cell, and the hole's periodic images are removed by this study's own solution of Komsa and Pasquarello's model, with the layers' calculated optical permittivities. That leaves a lone hole at its nearest interface, with the thick layer on each side going on for ever, and with any layer of under 8.5 Å between them as it is. No layer has free carriers. The defect has the lowest form that a search found near its site, from starts that were built by rule or proposed by learned potentials. It's named as it was built, and its bonds show what it became. Only a few of the added and near atoms have a hole. Most near ones were picked for a bond to an added atom or for the largest change of their potential in our DFT code, so they aren't typical. Each charge has the spin that a search for lower electronic states found in our DFT code, and keeps it with the hole. Of the charges that stayed at the defect, those given are up to three that HSE06 has lowest as the Fermi level crosses the gap of Si, with the one at its top, and the neutral one of a bare O vacancy. None under −4 was tried, and those over +4 only for some impurities and added protons. The defect's own images are removed by that model too, with static permittivities, and its cell is lined up with the clean stack at the far atoms. The PAW files are B_GW, H, Hf_sv_GW, La, O and Si_GW. VASP's warning from BRMIX comes once, as a charged cell's run starts from neutral atoms' densities, and is harmless there. Where mixing didn't settle, a run went on by direct minimisation, and any error from FEXCP is that first try's.", "known_errors": "Against measurements, this study's HSE06 values (r²SCAN's at metals) were off on average by 0.32 eV (28.4%) in 55 shifts of atoms at interfaces or defects (with the right sign in 50 of the 51 of 0.3 eV or more), 0.33 eV (12.1%) in 16 shifts between layers (with the right sign in 16 of the 16 of 0.3 eV or more) and 0.42 eV (42% of a typical shift of 1 eV) in 38 lines counted from another element's or from a metal's Fermi level. Our marks are 25% with nine right signs in ten for each of the first two groups, and 0.5 eV for the third. By those, the first misses. Without GeO₂'s values, whose miss led us to change Ge's PAW file, the first group was 0.29 eV (26.6%) off, and the first misses. 49 more measured values have no calculated one. A measured peak's assignment to a bonding is itself often inferred, and some were measured on another shell, as Ga's and Ge's 3d. Of the shifts in the first two groups, O's 12 were 0.50 eV (32.1%) off; Si's 36 were 0.20 eV (10.8%) off. As a test of the frozen core, HSE06's shifts between gas molecules were set against all-electron ΔSCF in PySCF: B 1s was, in one shift, 0.33 eV (7%) too large; O 1s was, on average over 15 shifts, 0.02 eV (1%) off; Si 2p was, on average over 5 shifts, 0.26 eV (12%) too large. In r²SCAN, a cell of twice the area moved six shifts in three clean stacks by up to 0.04 eV (4% of a shift of 1 eV), and a 4 × 4 mesh of k-points by up to 0.01. A shift between two layers includes this model's interface dipole. Its error can only be judged from the band offsets, which have the functional's own error too. Over this study's defects the size checks average 0.02, 0.03 and 0.07 eV at charges 0, ±1 and ±2 (about 9, 3 and 6% of the initial-state changes), though far-reaching forms have none. At ±3 and ±4, where few have one, the correction for the defect's images averages 0.4 eV (25%). No higher charge has one, so those are the least sure. ", "notes": ["No value is given where the hole pulls an empty level under the filled ones, and draws electrons into it, which sudden photoemission need not do. That is so in PBEsol for B288 in charge 0.", "No hole was made on La, as in tests that pulled its empty 4f shell under the filled levels, and didn't converge."], "conventions": "A shift is positive where the binding energy is higher, and counts from a layer's mean line in the clean stack: O 1s from that of the amorphous SiO₂ between interfaces 1 and 2 and Si 2p from that of the Si. A mean line is that of the layer's regular inner atoms, with their mean initial state and the mean screening of up to three of them. A shift's initial-state part is that of the core's Kohn–Sham level in the ground state, and its final-state part is the rest, which comes from how the hole is screened. Each binding energy is calculated as a difference from the same line in a gas, and put on an absolute scale by the measured B 1s at 202.85 eV in BF₃ (as given in Beach, Lawrence Berkeley Laboratory report LBL-19459, 1985), O 1s at 539.9 eV in H₂O (as given in Huang, J. Chem. Theory Comput., 20, 7990, 2024) and Si 2p at 107.3 eV in SiH₄ (as given in Ozaki, arXiv:1607.05544, 2016). A shift uses no measured value. The valence edge of Si is its bulk's, at the layer's middle in the clean stack, in each functional's own bands, and a crystal's includes spin–orbit coupling. Its distance from this cell's last filled level is our DFT code's, with r²SCAN's for PBEsol. A measurement from the Fermi level is higher by that level's height over the edge. An IAO charge is an atom's charge in our DFT code's intrinsic atomic orbitals, in HSE06, without the hole. Atoms keep their numbers in the clean stack. A depth counts from the plane that divides two layers, which an interface's own atoms can lie on either side of. Interface 1 is the upper (001) face of Si under SiO₂. Interface 2 is the first interface of SiO₂ with HfO₂. Interface 3 is the second interface of SiO₂ with HfO₂. Interface 4 is the lower (001) face of Si under SiO₂. Added atoms follow the last. A change is an atom's binding energy with the defect, less its own in the clean stack. Places in Å count from the defect's centre, with z across the layers.", "mean_lines_of_the_clean_stack": [{"line": "Si 2p", "layer": "Si", "inner_atoms": 64, "of_which_a_hole_counts_in_the_mean": 1, "shift_eV": "the zero", "Si 2p binding energy from the valence edge of Si, eV": {"HSE06": 99.15, "r²SCAN": 99.28, "PBEsol": 99.59}, "standard_deviation_of_their_initial_state_shifts_in_PBEsol_eV": 0.07, "slope_of_the_layer's_initial_state_shifts_along_z_in_PBEsol_eV_per_nm": 0.04, "part of the line that is screening by the other layers, in the continuum model, eV": 0.02}, {"line": "Si 2p", "layer": "amorphous SiO₂ between interfaces 1 and 2", "inner_atoms": 10, "of_which_a_hole_counts_in_the_mean": 3, "shift_eV": {"HSE06": 3.79, "r²SCAN": 3.88, "PBEsol": 3.49}, "Si 2p binding energy from the valence edge of Si, eV": {"HSE06": 102.93, "r²SCAN": 103.16, "PBEsol": 103.09}, "standard_deviation_of_their_initial_state_shifts_in_PBEsol_eV": 0.25, "slope_of_the_layer's_initial_state_shifts_along_z_in_PBEsol_eV_per_nm": 0.08, "part of the line that is screening by the other layers, in the continuum model, eV": -0.59}, {"line": "O 1s", "layer": "amorphous SiO₂ between interfaces 1 and 2", "inner_atoms": 15, "of_which_a_hole_counts_in_the_mean": 3, "shift_eV": "the zero", "O 1s binding energy from the valence edge of Si, eV": {"HSE06": 532.13, "r²SCAN": 532.43, "PBEsol": 532.57}, "standard_deviation_of_their_initial_state_shifts_in_PBEsol_eV": 0.16, "slope_of_the_layer's_initial_state_shifts_along_z_in_PBEsol_eV_per_nm": 0.08, "part of the line that is screening by the other layers, in the continuum model, eV": -0.53}, {"line": "O 1s", "layer": "amorphous HfO₂", "inner_atoms": 26, "of_which_a_hole_counts_in_the_mean": 3, "shift_eV": {"HSE06": -2.17, "r²SCAN": -2.19, "PBEsol": -2.09}, "O 1s binding energy from the valence edge of Si, eV": {"HSE06": 529.96, "r²SCAN": 530.24, "PBEsol": 530.49}, "standard_deviation_of_their_initial_state_shifts_in_PBEsol_eV": 0.27, "slope_of_the_layer's_initial_state_shifts_along_z_in_PBEsol_eV_per_nm": 0.19, "part of the line that is screening by the other layers, in the continuum model, eV": 0.0}, {"line": "Si 2p", "layer": "amorphous SiO₂ between interfaces 3 and 4", "inner_atoms": 10, "of_which_a_hole_counts_in_the_mean": 3, "shift_eV": {"HSE06": 3.65, "r²SCAN": 3.74, "PBEsol": 3.37}, "Si 2p binding energy from the valence edge of Si, eV": {"HSE06": 102.8, "r²SCAN": 103.03, "PBEsol": 102.96}, "standard_deviation_of_their_initial_state_shifts_in_PBEsol_eV": 0.31, "slope_of_the_layer's_initial_state_shifts_along_z_in_PBEsol_eV_per_nm": -0.04, "part of the line that is screening by the other layers, in the continuum model, eV": -0.53}, {"line": "O 1s", "layer": "amorphous SiO₂ between interfaces 3 and 4", "inner_atoms": 14, "of_which_a_hole_counts_in_the_mean": 3, "shift_eV": {"HSE06": -0.21, "r²SCAN": -0.22, "PBEsol": -0.2}, "O 1s binding energy from the valence edge of Si, eV": {"HSE06": 531.92, "r²SCAN": 532.21, "PBEsol": 532.37}, "standard_deviation_of_their_initial_state_shifts_in_PBEsol_eV": 0.18, "slope_of_the_layer's_initial_state_shifts_along_z_in_PBEsol_eV_per_nm": -0.04, "part of the line that is screening by the other layers, in the continuum model, eV": -0.53}], "the_same_atoms_in_the_clean_stack": [{"atom": "O110", "place": "0.1 Å into the amorphous SiO₂ from interface 4", "bonds_angstrom": {"Si2": 1.642, "Si7": 1.655}, "bond_angles_degrees": [140], "iao_charge": -0.89, "O 1s shift, eV": {"HSE06": -1.24, "r²SCAN": -1.22, "PBEsol": -1.18}, "parts_of_PBEsol's_shift_eV": {"initial_state": -0.13, "final_state": -1.05}}, {"atom": "Si15", "place": "1.6 Å into the Si from interface 4", "bonds_angstrom": {"Si7": 2.369, "Si23": 2.38, "Si20": 2.412, "Si4": 2.435}, "iao_charge": -0.13, "Si 2p shift, eV": {"HSE06": 0.07, "r²SCAN": 0.06, "PBEsol": 0.06}, "parts_of_PBEsol's_shift_eV": {"initial_state": 0.0, "final_state": 0.06}}], "with_the_defect": [{"charge": "0", "net_spin_moment_mu_B": 0, "Fermi levels at which our DFT code's HSE06 has it lowest of the charges that stayed at the defect, in eV over the valence edge of Si where that layer comes nearest, in a gap of 1.13 eV": [0.0, 1.13], "place": "1.0 Å into the Si from interface 4", "new_bonds_angstrom": {"Si15–B288": 2.08, "Si16–B288": 2.08, "O110–B288": 1.35}, "atoms_with_a_hole": [{"atom": "B288", "which": "added", "place": "1.0 Å into the Si from interface 4", "bonds_angstrom": {"O110": 1.351, "Si15": 2.075, "Si16": 2.079}, "bond_angles_degrees": [115, 117, 125], "iao_charge": 0.05, "B 1s binding energy from the valence edge of Si, eV": {"HSE06": 189.72, "r²SCAN": 189.76}}, {"atom": "O110", "which": "bonded to the added B", "place": "0.3 Å into the Si from interface 4", "bonds_angstrom": {"B288": 1.351, "Si2": 1.667}, "bond_angles_degrees": [136], "iao_charge": -0.62, "O 1s shift, eV": {"HSE06": -0.79, "r²SCAN": -0.8, "PBEsol": -0.76}, "parts_of_PBEsol's_shift_eV": {"initial_state": 0.4, "final_state": -1.16}, "change_eV": {"HSE06": 0.45, "r²SCAN": 0.42, "PBEsol": 0.42}, "parts_of_PBEsol's_change_eV": {"initial_state": 0.53, "final_state": -0.11}}, {"atom": "Si15", "which": "bonded to the added B", "place": "1.6 Å into the Si from interface 4", "bonds_angstrom": {"B288": 2.075, "Si23": 2.379, "Si20": 2.434, "Si4": 2.464}, "iao_charge": 0.02, "Si 2p shift, eV": {"HSE06": 0.03, "r²SCAN": 0.01, "PBEsol": 0.01}, "parts_of_PBEsol's_shift_eV": {"initial_state": -0.07, "final_state": 0.08}, "change_eV": {"HSE06": -0.04, "r²SCAN": -0.05, "PBEsol": -0.05}, "parts_of_PBEsol's_change_eV": {"initial_state": -0.06, "final_state": 0.01}}], "near_atoms_angstrom": {"B288": [0.0, 0.0, 0.0], "O110": [-0.8, -0.84, -0.7], "Si15": [-0.85, 1.79, 0.63], "Si16": [1.7, -0.88, 0.81], "Si2": [-1.88, -2.06, -0.34], "Si20": [-2.15, 0.5, 2.23], "Si21": [0.5, -2.41, 2.17], "Si12": [-3.48, -0.95, 0.98], "Si31": [-0.84, -0.98, 3.51], "Si23": [0.48, 3.12, 2.09], "Si24": [3.18, 0.41, 2.12], "Si6": [2.95, -2.45, -0.42], "Si13": [-0.71, -3.84, 0.63], "O112": [-2.53, -2.54, -1.72], "Si4": [-2.64, 2.97, -0.58], "O108": [-3.6, 1.7, -0.95], "O109": [1.96, -3.61, -1.0]}, "PBEsol's initial-state changes of the near atoms' lines, with no hole, eV": {"O110 1s": 0.53, "Si15 2p": -0.06, "Si16 2p": -0.04, "Si2 2p": 0.24, "Si20 2p": 0.04, "Si21 2p": 0.01, "Si12 2p": 0.05, "Si31 2p": -0.02, "Si23 2p": -0.06, "Si24 2p": -0.06, "Si6 2p": 0.09, "Si13 2p": 0.04, "O112 1s": 0.13, "Si4 2p": 0.05, "O108 1s": -0.03, "O109 1s": 0.01}}], "agreement_of_the_functionals_on_the_changes": {"margin": 0.1, "all methods": {"on_each_atom's_sign": {"agree": 1, "disagree": 0, "too_close_to_tell": 1}, "on_each_pair's_order": {"agree": 1, "disagree": 0}}, "r²SCAN against HSE06": {"on_each_atom's_sign": {"agree": 1, "disagree": 0, "too_close_to_tell": 1}, "on_each_pair's_order": {"agree": 1, "disagree": 0}, "mean_difference": -0.02, "mean_absolute_difference_as_percent_of_the_mean_size": 8.2, "mean_absolute_difference_in_changes_between_atoms_as_percent_of_their_mean_size": 4.1}, "PBEsol against HSE06": {"on_each_atom's_sign": {"agree": 1, "disagree": 0, "too_close_to_tell": 1}, "on_each_pair's_order": {"agree": 1, "disagree": 0}, "mean_difference": -0.02, "mean_absolute_difference_as_percent_of_the_mean_size": 8.2, "mean_absolute_difference_in_changes_between_atoms_as_percent_of_their_mean_size": 4.1}}, "median minutes for one hole on 32 CPUs, with each functional starting from the last one's orbitals": {"PBEsol": 37.4, "r²SCAN": 13.9, "HSE06": 62.1}, "run_times": ["single points of the ground state in VASP, in PBEsol, then r²SCAN, then HSE06, 2 runs (286 to 287 atoms): 8,296 to 9,868 s each on 32 vCPUs (AMD EPYC).", "single points with a core hole in VASP, in PBEsol, then r²SCAN, then HSE06, 21 runs (286 to 287 atoms): 4,576 to 11,647 s each on 32 vCPUs (AMD EPYC, Intel Xeon).", "single points with a core hole and no empty bands in VASP, from PBEsol's ground state, in PBEsol (286 atoms): 3,047 s on 32 vCPUs (Intel Xeon)."]}